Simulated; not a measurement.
{"formula": "Y2ScInS6", "space_group": "R3", "property": "point defect", "of": {"defect": "Zr on Sc's site"}, "method": {"name": "HSE06 supercell at one k-point, with the atoms held where r²SCAN left them after a search in PBEsol, and corrected for its size", "program": "VASP 6.6.1, with our DFT code for the band gap and the permittivities, and pydefect 0.10.1 for the correction"}, "notes": ["Charges from +1 to −1 were calculated, in a supercell of 50 atoms whose images lie 9.8 Å apart. There, at one mean-value k-point, away from Γ, VASP relaxed ten defect structures with PBEsol, and then, with r²SCAN, the best at each charge that the defect held. A relaxation stops, often at its first step in the second functional, once it is predicted to gain under 4 meV more in the first or 8 meV in the second, and that gain is counted. One that runs out of steps may have up to 50 meV left. The size correction (after Kumagai and Oba) uses a static permittivity of 18 to 20 by axis.", "Only the nearest neighbours are listed, so longer bonds may be left out.", "The remaining notes are on the crystal's structure and ground state.", "The gap in r²SCAN is typically 20 to 30% too narrow, by our tests."], "caution": "Some of these results are doubtful; see the notes after them.", "structure": {"cell": {"a": 6.731, "c": 17.961}, "sites": [["Y", "3a", 0, 0, 0], ["Y", "3a", 0, 0, 0.4954], ["Sc", "3a", 0, 0, 0.6978], ["In", "3a", 0, 0, 0.2024], ["S", "9b", 0.0415, 0.348, 0.7683], ["S", "9b", 0.0427, 0.684, 0.2684]], "relaxed_in": "r²SCAN", "starting_structure": "a calculated one from the Alexandria database"}, "values": {"host_band_gap_eV": 2.65, "stable_charges": [1, 0], "transition_levels": [{"charges": "+1/0", "above_valence_band_eV": null, "below_conduction_band_eV": null}]}, "ground_state": {"method": "r²SCAN", "program": "our DFT code", "energy_above_hull_meV_per_atom": 52, "magnetic_order": "none"}, "notes_on_the_results": {"notes": ["VASP then ran HSE06 on three of the defect's structures and on the perfect cell, with the atoms held. Those are the states that were stable in r²SCAN or might become so, with any other spin that lay lowest in PBEsol but that neither of the two could hold, and the hybrid hasn't tested any other charge. The valence-band top is the perfect cell's highest level, moved by r²SCAN's step from its k-point to the true top, and the gap of 2.6 eV is HSE06's by our DFT code.", "A carrier is widely spread in the hybrid. In so small a cell its exchange with itself and the size correction then make its level too deep, so that isn't settled.", "A charge of −1 isn't counted, since its last carriers are probably the band's own, which only so small a cell holds near the defect.", "As the Fermi level rises through the gap, the defect's charge seems to go from +1 to 0, then −1. (+1/0) isn't settled, and came out 2.39 eV above the valence-band top and 0.26 eV below the conduction-band bottom. (0/−1) isn't settled, and came out 2.58 eV above the valence-band top and 0.07 eV below the conduction-band bottom.", "Counting from the valence-band top, the study from r²SCAN's energies, in the same gap, has (+1/0) at 2.51 eV.", "At a charge of +1, it has 6 S at 2.51 to 2.65 Å, where Sc had 6 S at 2.55 to 2.65 Å. At a charge of 0, with one unpaired electron and 48% of the atoms' spin on one Zr and one In, it has 6 S at 2.53 to 2.66 Å, where Sc had 6 S at 2.55 to 2.65 Å. At a charge of −1, it has 6 S at 2.53 to 2.67 Å, where Sc had 6 S at 2.55 to 2.65 Å.", "At a charge of 0 and −1 a carrier has a wide orbital, which in so small a cell gains up to 0.11 eV too much by exchange with itself, so it may be bound that much less.", "Where Zr has a partly filled d or f shell, its levels are less sure, since its structures and spins come from semilocal functionals, and a hybrid too can misplace such a shell. At a charge of −1 the extra electrons spread widely from each of the search's usual starting structures that settled in PBEsol, whose conduction band lies too low. So four distorted starting structures were relaxed again at a k-point where that band lies 0.29 eV higher. None gave a settled structure with those electrons localised in the gap. A DX centre isn't ruled out.", "HSE06 often makes so wide a gap too narrow, by a few tenths of an eV or, in the widest, by over 2 eV, so levels may lie further from one edge or both than is given, and one just inside the true gap may be missed."], "on_the_method": {"known_error": "Twenty donors' levels were 0.13 eV from measured ones on average, but the eight deeper than 0.1 eV were 0.3 off and the worst 1.2."}}, "run_times": {"this_property": ["Our DFT code, r²SCAN single point (10 atoms, 50 k-points): 8 s on 4 vCPUs (Intel Xeon).", "Our DFT code, HSE06 single point with band energies (10 atoms, 50 k-points, bands at 2 k-points): 43 s on 16 vCPUs (AMD EPYC).", "Our DFT code, r²SCAN single point with band energies (10 atoms, 98 k-points, bands at 4 k-points): 13 s on 4 vCPUs (Intel Xeon).", "Our DFT code, r²SCAN DFPT Γ-point phonons, permittivity and Born charges with their ground state (10 atoms, 4×4×4 k-mesh, further k-points of its own for the field's response): 39 s on 16 vCPUs (Intel Xeon).", "pydefect, finite-size charge corrections, 12 runs: 2 to 3 s each on 4 vCPUs, summing to 26 s.", "Its runs, timed or not, include those on the perfect crystal, and the semilocal search for the defect's structures."]}}